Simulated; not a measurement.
{"formula": "CsGdW2O8", "space_group": "P-3m1", "property": "magnetic ordering temperature, exchange couplings and magnons", "method": {"name": "r²SCAN fit to collinear orders' energies, with a classical Monte Carlo", "program": "The DFT code and UppASD 6.0.2", "known_error": "Our tests had too few crystals with such spins to give its error."}, "notes": ["These values belong to the calculated collinear order, which may well not be the real one, and another order would have others.", "The couplings are from the energies of collinear orders, with the relaxed crystal held. 6 runs were made, in cells of up to 24 atoms. The k-meshes have 18 to 36 points.", "The model leaves out anisotropy, which can hold a collinear order against a small gain.", "The Curie–Weiss temperature is much rougher than an ordering temperature, and can have the wrong sign where couplings compete.", "A coupling's neighbours are the number of such pairs that an atom of its first site has, on average.", "With the same couplings, quantum spins S would have mean-field and Curie–Weiss temperatures (S + 1)/S times as large as these classical ones.", "The model leaves out the spins' dipolar energy, which matters where they order at a few kelvin.", "The values leave out spin–orbit coupling.", "The remaining notes are on the crystal's structure and ground state.", "In a wide-gap oxide of Ti, V, Nb, Ta, Mo or W, the gap in r²SCAN is typically 0 to 15% below the measured edge of absorption, by our tests.", "r²SCAN can choose the wrong magnetic order, or give one to a crystal that really has none."], "caution": "Some of these results are doubtful; see the notes after them.", "values": {"curie_temperature_K": null, "mean_field_temperature_K": null, "curie_weiss_temperature_K": -1.1, "model_keeps_the_order": false, "magnon_bandwidth_meV": null, "mean_spins_with_what_they_induce_μB": {"Gd": 7.0}, "chief_couplings": [{"pair": "Gd–Gd", "distance_Å": 6.07, "neighbours": 6, "J_meV": -0.05}, {"pair": "Gd–Gd", "distance_Å": 8.23, "neighbours": 2, "J_meV": 0.0}]}, "structure": {"cell": {"a": 6.072, "c": 8.232}, "sites": [["Cs", "1a", 0, 0, 0], ["Gd", "1b", 0, 0, 0.5], ["W", "2d", "1/3", "2/3", 0.261], ["O", "2d", "1/3", "2/3", 0.0499], ["O", "6i", 0.172, 0.828, 0.3307]], "relaxed_in": "r²SCAN", "starting_structure": "a calculated one from the Open Quantum Materials Database"}, "ground_state": {"method": "r²SCAN", "program": "dft", "energy_above_hull_meV_per_atom": 32, "magnetic_order": "ferromagnetic", "kind_of_order_is_decided_in_this_method": false}, "notes_on_the_results": {"notes": ["They are fitted to E = −Σ J e·e over pairs of unit vectors, so a positive J favours parallel spins. There are 2 couplings, out to 8.2 Å, which take in those of longer bonds. The fit misses the energies by 0.00 meV per spin, where those energies span 0.20 meV per spin. One of the orders lies 0.20 meV per spin below the calculated order.", "All of one atom's couplings add up to: Gd −0.29 meV.", "Cooled in UppASD, the model ends in a spiral or canted state, 0.22 meV per spin below this order. In that state the Gd–Gd pairs at 6.07 Å that are parallel in this order have a mean cosine of −0.50, and the Gd–Gd pairs at 8.23 Å that are parallel in this order have a mean cosine of 0.00.", "In a classical Monte Carlo (UppASD) the cooled state orders at 0.18 K, against 0.57 K in mean field. Since that state isn't the collinear order that was calculated, neither of its temperatures is given as a value. In one direction its order has next to no stiffness, since its layers or chains are hardly coupled or since couplings cancel, and a lone layer or chain of such spins never quite orders. So the Monte Carlo's figure is only an estimate: the temperature at which the order spreads across the finite sample that was simulated, or across one of its layers. Whether and where the real crystal orders would depend on its anisotropy and on quantum fluctuations, which are left out.", "The remaining notes are on the crystal's structure and ground state.", "The crystal lies 32 meV per atom above another structure of this formula, one from the Materials Project in space group C2/c.", "The magnetic order is undecided, since the lowest states are too close to rank with confidence.", "The gap depends on the order: in r²SCAN and on the same k-points, another state, with opposed spins and no net moment, has a gap that is 0.08 eV wider."]}, "run_times": {"this_property": ["r²SCAN single point, 2 runs (24 atoms, 24 k-points, spin-polarised): 11 to 19 s each on 16 vCPUs (Intel Xeon).", "r²SCAN single point, 4 runs (24 atoms, spin-polarised): from 13 s to 23 s (both of those: 36 k-points) on 4 vCPUs, summing to 74 s.", "UppASD, classical Heisenberg Monte Carlo temperature scan with the model's ground state (1 spin and 4 couplings per cell, supercells of some thousands of spins): 48 s on 16 vCPUs (AMD EPYC).", "Together these used 26 vCPU-minutes."]}}